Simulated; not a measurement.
{"formula": "Sr3Mn2NbO9", "space_group": "P-3m1", "property": "phonon spectrum", "method": {"name": "harmonic phonons by finite displacements in r²SCAN+U", "program": "Our DFT code for the forces and phonopy 4.13 for the interpolation, with our own scripts for the force constants and sums", "known_error": "In our tests of r²SCAN, 11 of 136 crystals with a measured structure had an imaginary mode, and in 7 crystals whose lowest mode was at 20i to 73i cm⁻¹, VASP's lay within 9 cm⁻¹ of it."}, "notes": ["The force constants are from frozen waves at 6 distinct wavevectors, on a superlattice that is at least 10 Å across.", "Its magnetic state has less symmetry than its space group, as has any distortion that comes with it, which can split modes, and where it makes two kinds of one named point, the softer is listed.", "The LO–TO splitting is from Born charges and ε∞ found by perturbation theory in our DFT code with PBEsol+U, on the crystal as relaxed in PBEsol+U, with a U of 3.9 eV on Mn, so the longitudinal modes and the highest frequency are less sure than the rest.", "The zone's boundary is listed only where a wave doubles the cell.", "The dispersion's lines are in the reciprocal axes of the conventional cell, and run from Γ up to the wave that doubles the primitive cell. A point with * is interpolated, which is least sure for the lowest branches, and can make a real mode imaginary. At ζ = 0 the longitudinal modes have their shift for that direction. The moments make some equivalent directions unlike. Each line is only one of those, and its indices don't say which.", "A negative frequency is an imaginary one.", "The remaining notes are on the crystal's structure and ground state.", "In our tests on oxides, the gap in r²SCAN with a U missed measured ones by 0.5 eV on average, and was about as often too wide as too narrow.", "r²SCAN+U can choose the wrong magnetic order, or give one to a crystal that really has none."], "caution": "Some of these results are doubtful; see the notes after them.", "values": {"has_imaginary_modes": true, "most_imaginary_frequency_cm-1": -271, "most_imaginary_at": "Γ", "highest_frequency_cm-1": 860, "optical_frequencies_at_gamma_cm-1": [-271, 106, 113, 116, 117, 119, 123, 123, 137, 139, 141, 142, 144, 145, 153, 165, 258, 275, 278, 286, 287, 290, 317, 322, 340, 347, 355, 372, 396, 397, 414, 418, 443, 454, 508, 561, 573, 575, 590, 596, 676, 846], "frequencies_at_zone_boundary_cm-1": {"L": [-251, 99, 102, 104, 104, 113, 115, 119, 132, 143, 153, 160, 174, 176, 186, 195, 201, 212, 242, 278, 281, 288, 289, 295, 300, 310, 322, 327, 328, 353, 376, 389, 400, 402, 453, 459, 496, 535, 548, 558, 569, 595, 652, 764, 826], "M": [-216, -59, 97, 100, 105, 106, 112, 115, 124, 132, 134, 159, 180, 190, 202, 218, 219, 220, 245, 245, 265, 273, 288, 291, 300, 317, 321, 334, 347, 371, 373, 374, 431, 436, 446, 452, 460, 512, 542, 549, 593, 607, 630, 773, 830], "A": [-117, -90, -43, -42, 85, 85, 91, 97, 118, 125, 134, 141, 148, 154, 159, 176, 188, 196, 228, 232, 235, 280, 280, 309, 315, 320, 335, 343, 349, 374, 393, 394, 420, 421, 431, 448, 460, 508, 558, 559, 590, 607, 653, 779, 842]}, "dispersion_cm-1": {"(ζ, 0, 0)": {"ζ = 0": [-271, 0, 0, 0, 107, 113, 116, 117, 119, 123, 123, 137, 140, 141, 144, 145, 151, 163, 167, 258, 276, 278, 287, 288, 315, 322, 327, 347, 355, 372, 388, 397, 414, 415, 418, 443, 454, 510, 563, 575, 590, 596, 669, 695, 846], "ζ = 1/4*": [-160, 65, 71, 85, 106, 112, 116, 118, 122, 125, 133, 146, 150, 157, 165, 177, 190, 202, 203, 257, 261, 277, 286, 290, 299, 314, 329, 341, 349, 367, 388, 399, 404, 423, 435, 452, 469, 497, 547, 555, 591, 609, 680, 725, 839], "ζ = 1/2": [-43, 61, 95, 99, 107, 108, 111, 116, 118, 129, 142, 161, 183, 195, 199, 206, 209, 229, 233, 249, 256, 265, 289, 308, 310, 319, 321, 342, 343, 354, 379, 390, 399, 434, 451, 463, 473, 538, 545, 552, 563, 590, 674, 771, 824]}, "(ζ, ζ, 0)": {"ζ = 0": [-269, 0, 0, 0, 106, 113, 116, 117, 119, 123, 123, 137, 141, 142, 144, 145, 152, 160, 168, 258, 275, 278, 287, 289, 314, 322, 335, 346, 355, 372, 385, 396, 414, 416, 418, 443, 454, 509, 568, 574, 590, 596, 659, 700, 846], "ζ = 1/3*": [-83, 99, 102, 104, 105, 108, 113, 125, 129, 135, 138, 151, 169, 186, 192, 193, 240, 250, 250, 254, 260, 266, 283, 304, 309, 315, 321, 322, 365, 368, 376, 391, 398, 411, 456, 464, 470, 495, 547, 554, 589, 609, 683, 753, 823], "ζ = 1/2": [-43, 61, 95, 99, 107, 108, 111, 116, 118, 129, 142, 161, 183, 195, 199, 206, 209, 229, 233, 249, 256, 265, 289, 308, 310, 319, 321, 342, 343, 354, 379, 390, 399, 434, 451, 463, 473, 538, 545, 552, 563, 590, 674, 771, 824]}, "(0, 0, ζ)": {"ζ = 0": [-236, 0, 0, 0, 106, 113, 116, 117, 119, 123, 123, 137, 139, 141, 142, 144, 153, 163, 176, 258, 275, 278, 286, 290, 314, 322, 331, 340, 355, 372, 394, 396, 414, 418, 419, 443, 454, 508, 564, 573, 590, 596, 619, 786, 846], "ζ = 1/4*": [-184, -34, 51, 52, 64, 68, 88, 108, 110, 119, 126, 135, 138, 147, 150, 171, 172, 191, 195, 254, 271, 280, 282, 292, 307, 318, 329, 336, 372, 384, 385, 385, 418, 421, 432, 434, 461, 508, 563, 564, 587, 602, 637, 783, 845], "ζ = 1/2": [-117, -90, -43, -42, 85, 85, 91, 97, 118, 125, 134, 141, 148, 154, 159, 176, 188, 196, 228, 232, 235, 280, 280, 309, 315, 320, 335, 343, 349, 374, 393, 394, 420, 421, 431, 448, 460, 508, 558, 559, 590, 607, 653, 779, 842]}}, "density_of_states": {"bin_width_cm-1": 50, "percent_of_modes": [0, 5, 18, 11, 7, 9, 11, 8, 6, 5, 3, 6, 2, 2, 1, 2, 2, 0], "percent_imaginary": 2.4}, "mean_frequency_cm-1": null, "zero_point_energy_meV_per_atom": null, "vibrational_entropy_J_per_K_mol_atoms": null, "isochoric_heat_capacity_J_per_K_mol_atoms": null}, "structure": {"cell": {"a": 5.526, "c": 6.791}, "sites": [["Sr", "1a", 0, 0, 0], ["Sr", "2d", "1/3", "2/3", 0.3204], ["Mn", "2d", "1/3", "2/3", 0.8411], ["Nb", "1b", 0, 0, 0.5], ["O", "3e", 0.5, 0, 0], ["O", "6i", 0.1678, 0.8322, 0.6684]], "relaxed_in": "r²SCAN+U (U = 1.7 eV on Mn)", "starting_structure": "a calculated one from the Alexandria database"}, "ground_state": {"method": "r²SCAN+U", "program": "our DFT code", "energy_above_hull_meV_per_atom": 0, "magnetic_order": "antiferromagnetic"}, "notes_on_the_results": {"notes": ["There are imaginary modes at 5 of the 6 wavevectors that were calculated. The lowest calculated mode is 271i cm⁻¹ at Γ. It has 100% of its kinetic energy on O. O moves furthest. So the crystal, as calculated, would distort at 0 K.", "The optical frequencies at Γ are without the shift of the longitudinal modes, which takes none above the highest.", "The sums over the modes don't count as values, since they need every mode to be real. With every imaginary mode, which is 2.4% of all, taken as a real one of the same size, the sums over the zone give a mean frequency of 313 cm⁻¹, a zero-point energy of 58.3 meV per atom, and at 298 K an entropy of 22.2 and a heat capacity of 20.1 J/(K·mol of atoms). The lowest gap in the spectrum runs from 786 to 815 cm⁻¹.", "The forces are those of its calculated antiferromagnetic order at 0 K.", "The remaining notes are on the crystal's structure and ground state.", "In its magnetic order, a distortion strains the crystal by up to 2.5% and shifts atoms by up to 0.06 Å, which is averaged out in the structure that is given."]}, "run_times": {"this_property": ["Our DFT code, r²SCAN+U single point, 130 runs (spin-polarised): from 31 s (30 atoms, 144 k-points) to 2.8 min (60 atoms, 72 k-points) on 16 vCPUs, summing to 3.2 h.", "Our DFT code, PBEsol+U single point (30 atoms, 32 k-points, spin-polarised): 23 s on 4 vCPUs (AMD EPYC).", "Our DFT code, PBEsol+U single point, 2 runs (30 atoms, spin-polarised): 17 s (120 k-points) and 20 s (128 k-points) on 16 vCPUs (AMD EPYC).", "Our DFT code, PBEsol+U relaxation (30 atoms, 60 k-points, spin-polarised, 6 steps): 32 s on 16 vCPUs (AMD EPYC).", "Our DFT code, PBEsol+U single point with band energies, 2 runs (30 atoms, 120 k-points, spin-polarised): 42 s (bands at 72 k-points) and 61 s (bands at 135 k-points) on 16 vCPUs (AMD EPYC).", "Our DFT code, PBEsol+U DFPT permittivity and Born charges with their ground state (30 atoms, 120 k-points, 120-point k-mesh for the density and further k-points of its own for the field's response, spin-polarised): 18 min on 16 vCPUs (AMD EPYC).", "phonopy, phonon spectrum and thermal properties from given force constants (15 atoms): 7 s on 4 vCPUs (AMD EPYC).", "phonopy, phonon density of states from given force constants (15 atoms): 4 s on 4 vCPUs (AMD EPYC).", "phonopy, phonon dispersion from given force constants (15 atoms): 2 s on 4 vCPUs (AMD EPYC).", "Together these used 56 vCPU-hours."]}}